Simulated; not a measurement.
{"formula": "ZnTe", "space_group": "F-43m", "property": "point defect", "of": {"defect": "Te on Zn's site"}, "method": {"name": "DD-RSH-CAM supercell at one k-point, with the atoms held where r²SCAN+rVV10 left them after a search in PBEsol, and corrected for its size", "program": "VASP 6.6.1, with our DFT code for the band gap and the permittivities, and pydefect 0.10.1 for the correction", "known_error": "This sort of defect wasn't checked systematically, but donors' levels deeper than 0.1 eV were 0.4 eV from measured ones on average, and anion vacancies' 0.2 eV."}, "notes": ["Charges from +4 to −2 were calculated, in a supercell of 54 atoms whose images lie 12.9 Å apart. There, at one mean-value k-point, away from Γ, VASP relaxed 29 defect structures with PBEsol, and then, with r²SCAN+rVV10, the best at each charge that the defect held. A relaxation stops, often at its first step in the second functional, once it is predicted to gain under 4 meV more in the first or 8 meV in the second, and that gain is counted. One that runs out of steps may have up to 50 meV left. The size correction (after Kumagai and Oba) uses a static permittivity of 10.3.", "Only the nearest neighbours are listed, so longer bonds may be left out.", "The remaining notes are on the crystal's structure and ground state.", "The gap in r²SCAN+rVV10 is typically 20 to 30% too narrow, by our tests.", "With spin–orbit coupling a gap in r²SCAN+rVV10 is usually too narrow, so it needn't be nearer the real one than the gap without."], "caution": "Some of these results are doubtful; see the notes after them.", "structure": {"cell": {"a": 6.082}, "sites": [["Zn", "4a", 0, 0, 0], ["Te", "4c", 0.25, 0.25, 0.25]], "relaxed_in": "r²SCAN+rVV10", "starting_structure": "a calculated one from the Materials Project"}, "values": {"host_band_gap_eV": 2.8, "stable_charges": [2, 1, 0, -1, -2], "transition_levels": [{"charges": "+2/+1", "above_valence_band_eV": 0.27, "below_conduction_band_eV": 2.54}, {"charges": "+1/0", "above_valence_band_eV": 0.78, "below_conduction_band_eV": 2.02}, {"charges": "0/-1", "above_valence_band_eV": 1.48, "below_conduction_band_eV": 1.33}, {"charges": "-1/-2", "above_valence_band_eV": 1.72, "below_conduction_band_eV": 1.08}]}, "ground_state": {"method": "r²SCAN+rVV10", "program": "our DFT code", "energy_above_hull_meV_per_atom": 0, "magnetic_order": "none"}, "notes_on_the_results": {"notes": ["VASP then ran DD-RSH-CAM on five of the defect's structures and on the perfect cell, with the atoms held. Those are the states that were stable in r²SCAN or might become so, and the hybrid hasn't tested any other charge. The valence-band top is the perfect cell's highest level, moved by r²SCAN's step from its k-point to the true top, and the gap of 2.8 eV is DD-RSH-CAM's by our DFT code. These values leave out spin–orbit coupling, which narrows the ground state's gap by 0.28 eV. DD-RSH-CAM's share of exact exchange falls from 100% at short range to 13% at long range, which is the inverse of the crystal's electronic permittivity, and is half way between at 0.4 Å.", "As the Fermi level rises through the gap, the defect's charge goes from +2 to +1, then 0, then −1, then −2. (+2/+1) lies 0.27 eV above the valence-band top and 2.54 eV below the conduction-band bottom. (+1/0) lies 0.78 eV above the valence-band top and 2.02 eV below the conduction-band bottom. (0/−1) lies 1.48 eV above the valence-band top and 1.33 eV below the conduction-band bottom. (−1/−2) lies 1.72 eV above the valence-band top and 1.08 eV below the conduction-band bottom.", "Counting from the valence-band top, the study from r²SCAN+rVV10's energies, in HSE06's gap of 2.3 eV, has (+2/+1) at 0.11 eV; (+1/0) at 0.66 eV; (0/−1) at 1.22 eV; (−1/−2) at 1.48 eV. That puts (+2/+1) 2.21 eV, (+1/0) 1.66 eV, (0/−1) 1.10 eV and (−1/−2) 0.84 eV below HSE06's conduction-band bottom.", "At a charge of +2, it has 4 Te at 2.88 to 3.00 Å, where Zn had 4 Te at 2.63 Å. At a charge of +1, with one unpaired electron and 83% of the atoms' spin on two Te, it has 4 Te at 2.86 to 3.34 Å, where Zn had 4 Te at 2.63 Å, and lies 0.8 Å off the site. At a charge of 0, it has 3 Te at 2.84 to 2.91 Å, where Zn had 4 Te at 2.63 Å (of which 1 Te is now 3.51 Å away), and lies 1.1 Å off the site. At a charge of −1, with one unpaired electron and 63% of the atoms' spin on one Te, it has 3 Te at 2.85 to 3.38 Å and 1 Zn at 3.47 Å, where Zn had 4 Te at 2.63 Å (of which 1 Te is now 3.50 Å away), and lies 1.5 Å off the site, and 2 Te atoms have moved 0.7 Å away from the defect's site. At a charge of −2, it has 2 Zn at 2.71 Å and 2 Te at 2.84 to 3.01 Å, where Zn had 4 Te at 2.63 Å (of which 2 Te are now 3.64 Å away), and lies 1.7 Å off the site, and one Te atom has moved 1.5 Å away from the defect's site.", "That near the valence-band top, and at so high a charge, (+2/+1) may not lie in the gap at all, given the error of the correction for the cell's size.", "The remaining notes are on the crystal's structure and ground state.", "The crystal's relaxation began in space group P3_1 with 6 atoms in the primitive cell, and ended within 0.03 Å of the higher symmetry of space group F-43m."]}, "run_times": {"this_property": ["Our DFT code, r²SCAN DFPT permittivity and Born charges with their ground state (2 atoms, 7×7×7 k-mesh, further k-points of its own for the field's response): 13 s on 4 vCPUs (AMD EPYC).", "Our DFT code, RPA@r²SCAN dielectric matrix at one q-point with its ground state (2 atoms, 2×2×2 k-mesh, 505 empty bands, 150 eV screening cutoff): 4 s on 4 vCPUs (AMD EPYC).", "Our DFT code, DD-RSH-CAM single point (2 atoms, 6×6×6 k-mesh): 8 s on 16 vCPUs (AMD EPYC).", "Our DFT code, DD-RSH-CAM's screened stand-in single point with band energies (2 atoms, 6×6×6 k-mesh, bands at 3 k-points): 17 s on 16 vCPUs (AMD EPYC).", "Our DFT code, r²SCAN single point, 2 runs (2 atoms): 4 s (6×6×6 k-mesh) and 6 s (9×9×9 k-mesh) on 4 vCPUs.", "Our DFT code, r²SCAN single point with band energies, 3 runs (2 atoms): from 5 s (7×7×7 k-mesh, bands at 4 k-points) to 7 s (6×6×6 k-mesh, bands at 45 k-points) on 4 vCPUs (AMD EPYC), summing to 18 s.", "Our DFT code, HSE06 single point with band energies (2 atoms, 6×6×6 k-mesh, bands at 3 k-points): 13 s on 16 vCPUs (AMD EPYC).", "Our DFT code, r²SCAN DFPT Γ-point phonons, permittivity and Born charges with their ground state (2 atoms, 7×7×7 k-mesh, further k-points of its own for the field's response): 16 s on 4 vCPUs (AMD EPYC).", "pydefect, finite-size charge corrections, 31 runs: 2 to 3 s each on 4 vCPUs, summing to 76 s.", "Its runs, timed or not, include those on the perfect crystal, and the semilocal search for the defect's structures."]}}